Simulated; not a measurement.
{"film": "amorphous In–Ga–Zn oxide (In:Ga:Zn = 1:3:2)", "defect": "one added H", "method": "Plane-wave PAW DFT in VASP 6.6.1, with the potentials In_d, Ga_d_GW, Zn, O and H, at 450 eV, in a periodic amorphous cell of about 72 metal atoms, made self-consistent at the one k-point (¼, ¼, ¼). Each run begins with a rough one in PBEsol, which in a charged cell gives a BRMIX warning, as it starts from neutral atoms. Every run is a single point at a structure that r²SCAN relaxed in our DFT code, in a cell that a learned potential had quenched. A defect's structure is a minimum from a search about one site. It needn't be the lowest there, nor its charge the stable one. The cell has one defect for about 100 O, and a uniform background cancels any charge. Its O are matched to the perfect film's by the least movement, which also names any vacant site, and a distance from the defect is from the nearest of that site and its H. r²SCAN and LAK are meta-GGAs, and HSE06 is a screened hybrid. A quadrupole coupling, as NMR sees it, is C_Q = eQV_zz/h, where V_zz is the largest principal value in size of the electric field gradient at the nucleus, with the atoms at rest and no spin. η is that tensor's asymmetry, from 0 to 1, and near 1 the sign of C_Q means little. Q is 2.85783 for ²H, −25.58 for ¹⁷O, 772 for ¹¹⁵In, 107 for ⁷¹Ga and 122 for ⁶⁷Zn, in mb (Pyykkö, Mol. Phys. 116, 1328, 2018), the last good to 8%. The cores are frozen, so their polarisation is left out. The atoms described are any H, any hydroxyl's O, the nearest metal to any H on metal and, where electrons are trapped, the nearby metal or pair of metals whose spheres gain most s electrons in r²SCAN. Beside an H, those must also match the metals that hold the electrons in our DFT code. If that leaves no O or no metal, the most changed one is added, which is that within 4 Å whose 1s level the defect moves most, up or down. In, Ga and Zn count as bonded to O within 2.65, 2.35 and 2.5 Å, and to H within 2.45, 2.2 and 2.25, and H to O within 1.3.", "film's_making": "The film is modelled by 8 cubic, periodic and stoichiometric cells of 168 atoms, with no surface and no hydrogen of their own. A learned potential cooled each from a melt, at 10 K/ps from 1,900 to 700 K, at no pressure. r²SCAN relaxed the cells to zero pressure, though a cube keeps a shear stress of about 1 GPa, and aged them: it put a vacancy (neutral, and +2) or a proton at each O, or a hydride beside each metal atom, relaxed, undid that and relaxed again, and kept any form that was over 0.04 eV lower with no O–O or metal–metal bond. A wider search can still find lower ones. A sputtered or ALD film isn't made so, and its structure may differ.", "known_errors": "Against PySCF's r²SCAN with all electrons in 11 small molecules, the gradients at In, Ga and Zn were on average 10 to 12% too small with the usual potentials, and 2 to 4% with semicore ones, which free the next s and p shells. With either they were about 4% too small at O, and 3% too large at H. In four cells of amorphous InGaZnO₄, semicore potentials raised In's by 10%, Ga's by 9% and Zn's by 4%. No value here is corrected for that. In five defects' cells with the usual potentials, a cutoff of 600 eV or four k-points moved an element's in r²SCAN by under 1% on average. No larger cell was tried, and no second code has repeated a film.", "lab_check": "Against seven measured couplings of Zn, Ga and O in crystalline oxides and hydroxides, r²SCAN's median miss was 20%, which misses our bar of 15%, LAK's 20% and HSE06's 18%. r²SCAN's were 20 to 26% too small at three Ga, 43% at the one Zn, and up to 17% too large at three O. With semicore potentials, which we tried afterwards, its median miss was 18%. We found none at In or H, or in a film.", "series": "Quadrupole couplings: added H atoms in amorphous In–Ga–Zn oxide (In:Ga:Zn = 1:3:2)", "cell": {"name": "cell 1, site 87", "atoms_with_no_defect": "In12 Ga36 Zn24 O96", "side_Å": 12.82, "film's_density_g/cm³": 5.48}, "charge": "−1", "hydrogen_is": "a hydroxyl", "atoms_within_4_Å_of_the_defect_or_described_below,_by_their_numbers_in_this_cell,_xyz_in_Å": "H 168: 0.00 0.00 0.00; O 97: -0.48 -0.18 0.84; O 154: 0.92 0.33 -1.37; Zn 60: 0.03 -1.91 1.48; O 143: -1.73 -0.69 -1.86; O 87: 1.70 -2.08 0.22; In 3: -1.20 1.45 1.94; Ga 29: -0.02 -0.54 -2.66; Zn 69: 0.52 2.24 -1.45; In 9: 2.66 -0.46 -0.64; O 76: -0.22 2.84 0.70; Ga 39: -2.46 0.94 -1.40; O 118: -0.81 -3.08 -0.03; O 126: -3.01 1.13 0.34; O 111: -1.27 2.12 -2.08; O 148: 2.50 1.48 1.65; Ga 42: -2.08 -2.39 -1.14; O 167: 1.39 -1.17 2.90; O 149: 0.63 -2.27 -2.63; Ga 44: 1.56 3.06 1.15; Ga 22: 1.72 0.61 3.15; O 99: 2.07 3.03 -0.64; O 92: 0.37 1.83 3.37; Ga 16: 0.85 -3.69 -0.71; Ga 20: -2.59 0.08 3.64", "about_this_form": ["Its H is bonded as at charge +1, and metals nearby trap the two further electrons. Except in Ga-rich films with no In, such forms nearly always lie over their site's form at +1 in HSE06, even with the Fermi level at the conduction edge.", "The film doesn't go back once this defect is undone, so its changes include a lasting rearrangement."], "nuclei": [{"nucleus": "²H of atom 168", "is": "a hydroxyl's H", "neighbours_(and_how_many_O_each_metal_has)": "nearest O at 0.981 and 1.69 Å; its O has Zn at 1.91 Å (5 O), In at 2.10 Å (5 O)", "C_Q_MHz": {"r²SCAN": 0.235, "LAK": 0.233, "HSE06": 0.236}, "η": {"r²SCAN": 0.07, "LAK": 0.07, "HSE06": 0.07}}, {"nucleus": "¹⁷O of atom 97", "is": "a hydroxyl's O", "neighbours_(and_how_many_O_each_metal_has)": "Zn at 1.91 Å (5 O), In at 2.10 Å (5 O); H at 0.981 Å", "from_the_defect_Å": 0.98, "in_the_perfect_film": "Ga at 1.87 Å (4 O), Zn at 2.00 Å (5 O), In at 2.12 Å (5 O)", "moved_from_there_Å": 1.7, "in_the_perfect_film_in_r²SCAN": {"C_Q_MHz": 4.33, "η": 0.59}, "C_Q_MHz": {"r²SCAN": 5.75, "LAK": -5.69, "HSE06": 5.89}, "η": {"r²SCAN": 0.9, "LAK": 0.97, "HSE06": 0.87}}, {"nucleus": "⁷¹Ga of atom 20", "is": "a metal with a share of the trapped electrons", "neighbours": "O at 1.88, 1.91 and 1.91 Å; nearest metal In at 2.60 Å", "from_the_defect_Å": 4.47, "in_the_perfect_film": "O at 1.82, 1.87, 1.87 and 1.89 Å; nearest metal In at 3.00 Å", "moved_from_there_Å": 0.28, "s_electrons_gained_in_r²SCAN": 0.11, "in_the_perfect_film_in_r²SCAN": {"C_Q_MHz": 22.3, "η": 0.22}, "C_Q_MHz": {"r²SCAN": -12.6, "LAK": -14.2, "HSE06": -13.7}, "η": {"r²SCAN": 0.61, "LAK": 0.53, "HSE06": 0.59}}, {"nucleus": "¹¹⁵In of atom 3", "is": "a metal with a share of the trapped electrons", "neighbours": "O at 2.10, 2.10, 2.16, 2.43 and 2.59 Å; nearest metal Ga at 2.60 Å", "from_the_defect_Å": 2.71, "in_the_perfect_film": "O at 2.06, 2.10, 2.12, 2.16 and 2.32 Å; nearest metal Zn at 2.96 Å", "moved_from_there_Å": 0.3, "s_electrons_gained_in_r²SCAN": 0.09, "in_the_perfect_film_in_r²SCAN": {"C_Q_MHz": 403, "η": 0.2}, "C_Q_MHz": {"r²SCAN": -312, "LAK": -328, "HSE06": -340}, "η": {"r²SCAN": 0.57, "LAK": 0.54, "HSE06": 0.55}}], "other_atoms_within_4_Å": {"columns": "the atom (and its neighbours), its distance from the defect in Å, C_Q in MHz in the perfect film in r²SCAN, the same here in r²SCAN, LAK and HSE06, and η here in r²SCAN", "rows": ["O 154 (InGaZn) 1.69 4.47 4.26 3.97 4.46 0.92", "Zn 60 (5 O) 2.42 -19.2 18.5 18.8 18.6 0.34", "O 143 (Ga3) 2.63 5.32 5.54 5.18 5.74 0.16", "O 87 (In2GaZn) 2.69 3.16 3.09 2.90 3.23 0.91", "Ga 29 (4 O) 2.71 11.5 10.8 10.9 11.4 0.69", "Zn 69 (5 O) 2.72 -20.7 -27.2 -27.5 -28.2 0.50", "In 9 (5 O) 2.77 265 290 287 305 0.72", "O 76 (InGaZn2) 2.93 2.67 2.90 2.78 3.01 0.77", "Ga 39 (4 O) 2.98 8.7 -11.6 -11.7 -12.2 0.61", "O 118 (Ga2Zn) 3.19 4.36 -3.85 -3.62 -4.01 0.93", "O 126 (In2GaZn, was In2Ga) 3.23 3.74 3.57 3.39 3.71 0.24", "O 111 (InGaZn) 3.23 3.48 4.06 3.75 4.23 0.47", "O 148 (InGa2) 3.34 4.50 3.84 3.58 4.06 0.49", "Ga 42 (4 O) 3.37 19.4 20.2 20.2 20.9 0.32", "O 167 (Ga2Zn) 3.42 -5.26 -5.42 -5.14 -5.61 0.45", "O 149 (Ga2Zn, was Ga3Zn) 3.53 -3.88 -3.82 -3.66 -3.92 0.66", "Ga 44 (4 O) 3.62 -11.0 10.1 10.2 10.6 0.78", "Ga 22 (4 O) 3.64 11.7 -13.9 -14.0 -14.7 0.58", "O 99 (Ga2Zn) 3.72 -2.69 -3.07 -2.92 -3.23 0.47", "O 92 (InGaZn) 3.85 5.11 3.41 3.18 3.61 0.93", "Ga 16 (5 O, was 6 O) 3.85 19.6 22.4 22.6 22.9 0.62"]}, "run_times": ["r²SCAN ground state, with core levels and field gradients, in VASP, 2 runs (168 to 169 atoms): 681 to 764 s each on 16 vCPUs (AMD EPYC).", "LAK ground state, with core levels and field gradients, in VASP (169 atoms): 1,283 s on 16 vCPUs (Intel Xeon).", "HSE06 ground state, with core levels and field gradients, in VASP (169 atoms): 4,253 s on 16 vCPUs (AMD EPYC)."]}